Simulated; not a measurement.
{"formula": "C19H14O3", "space_group": "P-1", "property": "electric field gradients and quadrupole couplings", "method": {"name": "r²SCAN+rVV10", "program": "dft", "known_error": "In our tests on 74 crystals, 83 quadrupole couplings of various elements lay typically 10% from the measured ones, and within 25% four times in five, though small ones can be far off."}, "notes": ["The gradients are for atoms at rest. Vzz is the tensor's principal value of largest size. A coupling is the size of eQVzz/h, for the isotope's tabulated quadrupole moment Q (Stone, IAEA, INDC(NDS)-0833, 2021). A site's number counts its element's sites in the structure's order.", "Our tests had no ²H. Where water or a CH₃, NH₃ or NH₄ group turns, a measured coupling is an average, and can be far smaller.", "The remaining notes are on the crystal's structure and ground state.", "In a crystal of molecules, the gap in r²SCAN+rVV10 was typically 35 to 45% narrower than by G₀W₀ in our tests."], "caution": "Some of these results are doubtful; see the notes after them.", "structure": {"cell": {"a": 8.217, "b": 8.481, "c": 10.768, "alpha": 87.28, "beta": 69.37, "gamma": 77.83}, "sites": [["C", "2i", 0.011, 0.2471, 0.4913], ["C", "2i", 0.0105, 0.1074, 0.6968], ["C", "2i", 0.0935, 0.127, 0.5573], ["C", "2i", 0.0965, 0.9848, 0.7593], ["C", "2i", 0.1509, 0.6554, 0.4413], ["C", "2i", 0.1578, 0.7903, 0.2357], ["C", "2i", 0.1902, 0.2693, 0.0802], ["C", "2i", 0.2363, 0.678, 0.3051], ["C", "2i", 0.2412, 0.5263, 0.5062], ["C", "2i", 0.2456, 0.4157, 0.7099], ["C", "2i", 0.2451, 0.7866, 0.0884], ["C", "2i", 0.2548, 0.8854, 0.687], ["C", "2i", 0.2576, 0.0246, 0.4868], ["C", "2i", 0.2818, 0.3349, 0.1446], ["C", "2i", 0.2825, 0.1835, 0.9604], ["C", "2i", 0.3361, 0.9047, 0.5499], ["C", "2i", 0.4417, 0.7668, 0.0325], ["C", "2i", 0.4651, 0.3151, 0.0897], ["C", "2i", 0.4655, 0.1677, 0.9032], ["H", "2i", 0.0376, 0.9684, 0.8646], ["H", "2i", 0.076, 0.2596, 0.3859], ["H", "2i", 0.0468, 0.2849, 0.1231], ["H", "2i", 0.161, 0.4353, 0.8137], ["H", "2i", 0.2092, 0.4033, 0.2369], ["H", "2i", 0.2567, 0.2929, 0.6773], ["H", "2i", 0.211, 0.1307, 0.9115], ["H", "2i", 0.3175, 0.7909, 0.7366], ["H", "2i", 0.3189, 0.0437, 0.3816], ["H", "2i", 0.3642, 0.601, 0.2543], ["H", "2i", 0.3775, 0.4377, 0.6938], ["H", "2i", 0.4604, 0.824, 0.4963], ["H", "2i", 0.4623, 0.8984, 0.1905], ["H", "2i", 0.4617, 0.6347, 0.8612], ["O", "2i", 0.1582, 0.7925, 0.0157], ["O", "2i", 0.1596, 0.5306, 0.6382], ["O", "2i", 0.3741, 0.4274, 0.4468]], "relaxed_in": "r²SCAN+rVV10", "starting_structure": "a measured one from the Crystallography Open Database"}, "values": {"sites": {"C1": {"Vzz_1e21_V_per_m2": 3.62, "asymmetry": 0.08}, "C2": {"Vzz_1e21_V_per_m2": 2.86, "asymmetry": 0.23}, "C3": {"Vzz_1e21_V_per_m2": 2.81, "asymmetry": 0.14}, "C4": {"Vzz_1e21_V_per_m2": 3.08, "asymmetry": 0.25}, "C5": {"Vzz_1e21_V_per_m2": 1.97, "asymmetry": 0.75}, "C6": {"Vzz_1e21_V_per_m2": 2.25, "asymmetry": 0.44}, "C7": {"Vzz_1e21_V_per_m2": 3.52, "asymmetry": 0.04}, "C8": {"Vzz_1e21_V_per_m2": 3.24, "asymmetry": 0.11}, "C9": {"Vzz_1e21_V_per_m2": -3.33, "asymmetry": 0.92}, "C10": {"Vzz_1e21_V_per_m2": 4.96, "asymmetry": 0.04}, "C11": {"Vzz_1e21_V_per_m2": 4.62, "asymmetry": 0.12}, "C12": {"Vzz_1e21_V_per_m2": 3.42, "asymmetry": 0.1}, "C13": {"Vzz_1e21_V_per_m2": 2.8, "asymmetry": 0.38}, "C14": {"Vzz_1e21_V_per_m2": 3.11, "asymmetry": 0.07}, "C15": {"Vzz_1e21_V_per_m2": 3.16, "asymmetry": 0.03}, "C16": {"Vzz_1e21_V_per_m2": 3.31, "asymmetry": 0.11}, "C17": {"Vzz_1e21_V_per_m2": 2.37, "asymmetry": 0.4}, "C18": {"Vzz_1e21_V_per_m2": 3.24, "asymmetry": 0.13}, "C19": {"Vzz_1e21_V_per_m2": 3.12, "asymmetry": 0.18}, "H1": {"Vzz_1e21_V_per_m2": 2.86, "asymmetry": 0.04, "isotope": "2H", "quadrupole_coupling_size_MHz": 0.198, "highest_NQR_line_MHz": 0.15}, "H2": {"Vzz_1e21_V_per_m2": 2.87, "asymmetry": 0.05, "isotope": "2H", "quadrupole_coupling_size_MHz": 0.198, "highest_NQR_line_MHz": 0.151}, "H3": {"Vzz_1e21_V_per_m2": 2.86, "asymmetry": 0.04, "isotope": "2H", "quadrupole_coupling_size_MHz": 0.197, "highest_NQR_line_MHz": 0.15}, "H4": {"Vzz_1e21_V_per_m2": 2.79, "asymmetry": 0.09, "isotope": "2H", "quadrupole_coupling_size_MHz": 0.192, "highest_NQR_line_MHz": 0.149}, "H5": {"Vzz_1e21_V_per_m2": 2.88, "asymmetry": 0.05, "isotope": "2H", "quadrupole_coupling_size_MHz": 0.199, "highest_NQR_line_MHz": 0.152}, "H6": {"Vzz_1e21_V_per_m2": 2.74, "asymmetry": 0.09, "isotope": "2H", "quadrupole_coupling_size_MHz": 0.189, "highest_NQR_line_MHz": 0.146}, "H7": {"Vzz_1e21_V_per_m2": 2.84, "asymmetry": 0.05, "isotope": "2H", "quadrupole_coupling_size_MHz": 0.197, "highest_NQR_line_MHz": 0.15}, "H8": {"Vzz_1e21_V_per_m2": 2.9, "asymmetry": 0.04, "isotope": "2H", "quadrupole_coupling_size_MHz": 0.2, "highest_NQR_line_MHz": 0.152}, "H9": {"Vzz_1e21_V_per_m2": 2.88, "asymmetry": 0.07, "isotope": "2H", "quadrupole_coupling_size_MHz": 0.199, "highest_NQR_line_MHz": 0.153}, "H10": {"Vzz_1e21_V_per_m2": 2.88, "asymmetry": 0.04, "isotope": "2H", "quadrupole_coupling_size_MHz": 0.199, "highest_NQR_line_MHz": 0.151}, "H11": {"Vzz_1e21_V_per_m2": 2.71, "asymmetry": 0.09, "isotope": "2H", "quadrupole_coupling_size_MHz": 0.187, "highest_NQR_line_MHz": 0.145}, "H12": {"Vzz_1e21_V_per_m2": 2.84, "asymmetry": 0.04, "isotope": "2H", "quadrupole_coupling_size_MHz": 0.197, "highest_NQR_line_MHz": 0.15}, "H13": {"Vzz_1e21_V_per_m2": 2.9, "asymmetry": 0.06, "isotope": "2H", "quadrupole_coupling_size_MHz": 0.2, "highest_NQR_line_MHz": 0.153}, "H14": {"Vzz_1e21_V_per_m2": 2.88, "asymmetry": 0.04, "isotope": "2H", "quadrupole_coupling_size_MHz": 0.199, "highest_NQR_line_MHz": 0.151}, "O1": {"Vzz_1e21_V_per_m2": -18.1, "asymmetry": 0.24, "Vzz_axis": "at 90° to its shortest bond (to C)", "isotope": "17O", "quadrupole_coupling_size_MHz": 11.2, "highest_NQR_line_MHz": 3.32}, "O2": {"Vzz_1e21_V_per_m2": 15.7, "asymmetry": 0.39, "Vzz_axis": "at 34° to its shortest bond (to C)", "isotope": "17O", "quadrupole_coupling_size_MHz": 9.72, "highest_NQR_line_MHz": 2.84}, "O3": {"Vzz_1e21_V_per_m2": -14.7, "asymmetry": 0.03, "Vzz_axis": "at 89° to its shortest bond (to C)", "isotope": "17O", "quadrupole_coupling_size_MHz": 9.08, "highest_NQR_line_MHz": 2.72}}}, "ground_state": {"method": "r²SCAN+rVV10", "program": "dft", "energy_above_hull_meV_per_atom": 196, "magnetic_order": "none"}, "notes_on_the_results": {"notes": ["By Löwdin's projections, O1's p orbital along the axis of Vzz holds 1.85 electrons, and the two across it 1.44 each on average; O2's p orbital along the axis of Vzz holds 1.27 electrons, and the two across it 1.71 each on average; O3's p orbital along the axis of Vzz holds 1.81 electrons, and the two across it 1.48 each on average. These counts move charge from anions to cations, so they compare only between sites with like neighbours, and to about 0.03 electron. In our tests such counts followed large changes of a gradient, but not always those of about 10%.", "Where the asymmetry is near 1, Vzz's sign and axis say little.", "The remaining notes are on the crystal's structure and ground state.", "Its volume ends 6% smaller than in the measured structure from which it began. The calculation leaves out thermal and zero-point expansion."]}, "run_times": {"this_property": ["r²SCAN+rVV10 single point with electric field gradients (72 atoms, 72 k-points): 22 s on 16 vCPUs (AMD EPYC).", "r²SCAN+rVV10 single point (72 atoms, 72 k-points): 39 s on 16 vCPUs (AMD EPYC).", "Together these used 16 vCPU-minutes."]}}